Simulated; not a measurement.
{"formula": "BaYbCo4O7", "space_group": "Pna2_1", "property": "orbital make-up of the electronic states", "method": {"name": "r²SCAN+U (U = 2.3 eV on Co), with Löwdin's projections of the states", "program": "our DFT code", "known_error": "In our tests on eleven compounds of Cr to Ni, VASP's U, which acts on other orbitals than our DFT code's, gave the d states 1 to 9 points more of the valence edge, in one made the lowest empty state another band's, and moved the d states' centre up by up to 0.4 eV and the anion's p down by up to 0.6 in the five where those were compared, while another choice of orbitals often changes a share by 10 to 60% of itself."}, "notes": ["Our DFT code projects the states on free atoms' orbitals, made orthogonal by Löwdin's method, and our own script averages over energy, so counts and shares are approximate.", "A shell's centre is the mean energy of the middle 80% of its filled states, over all its element's atoms, and its marks are the means around their 10% and 90% points. Its count includes its share of the bonds, so a formally empty shell has one too.", "What a shell has below the lowest energy that is counted, as in the 2s bands of N, O and F, is left out, so its count can be short.", "Energies are from the valence-band top, and states are counted down to −12 eV, or −17 for Ba 5p. A shell may have gaps between its marks, so its centre is a mean and needn't be a level. Weight in a distant band can pull a mark far out, and the centre too.", "The U lowers the filled states of the shell that it acts on and raises the empty ones, so these figures depend on its size.", "The shares of the highest filled and the lowest empty state are means over any states that are degenerate with them. Those within 0.3 eV can differ, since a flatter band nearby can outweigh that state.", "The rest of the states lies in shells that aren't named, such as most elements' outer s, or in no orbital, as between the atoms. Most metals' empty p shells aren't projected on, so their neighbours' counts and shares take in part of that weight.", "The empty d shell of Ba is projected on for the shares, and not for the counts.", "The d shells of Ba and Yb are wide enough to take in part of the neighbours' states, so their weight in the filled states can be too high.", "These states are calculated without spin–orbit coupling, which would split Ba 5p and Yb 4f.", "The remaining notes are on the crystal's structure and ground state.", "r²SCAN binds trivalent Yb too weakly, by about 0.6 eV for each Yb atom beyond its usual error, and divalent YbCl₂ by 0.4, in our tests against measurement. It also puts Yb's filled 4f levels too high, which narrows the gap of a compound of divalent Yb or closes it.", "Beside the open 4f shell of trivalent Ce, Eu or Yb, the gap in r²SCAN+U usually opens at the 4f levels, and was 4 to 8 times too narrow in our tests on five oxides.", "r²SCAN+U can choose the wrong magnetic order, or give one to a crystal that really has none."], "caution": "The crystal's structure or ground state is in some doubt; see the notes after the results.", "structure": {"cell": {"a": 10.911, "b": 6.316, "c": 10.131}, "sites": [["Ba", "4a", 0.157, -0.0041, 0], ["Yb", "4a", 0.1681, 0.003, 0.3715], ["Co", "4a", 0.0003, 0.5018, 0.9406], ["Co", "4a", 0.0836, 0.7502, 0.6828], ["Co", "4a", 0.0882, 0.2424, 0.6925], ["Co", "4a", 0.1741, 0.4979, 0.1887], ["O", "4a", -0.0025, 0.497, 0.7547], ["O", "4a", 0.0029, 1.005, 0.2498], ["O", "4a", 0.058, 0.7608, 0.492], ["O", "4a", 0.0893, 0.2654, 0.4993], ["O", "4a", 0.1611, 0.5557, -0.0021], ["O", "4a", 0.2436, 0.2234, 0.784], ["O", "4a", 0.2442, 0.2195, 0.2209]], "relaxed_in": "r²SCAN+U (U = 2.3 eV on Co)", "starting_structure": "a measured one from the Crystallography Open Database"}, "values": {"filled_shells": {"Ba 5p": {"electrons_per_atom": 5.9, "centre_eV": -11.99, "lower_mark_eV": -12.1, "upper_mark_eV": -11.6}, "Yb 5d": {"electrons_per_atom": 1.2, "centre_eV": -3.71, "lower_mark_eV": -5.6, "upper_mark_eV": -1.2}, "Yb 4f": {"electrons_per_atom": 13.1, "centre_eV": -1.52, "lower_mark_eV": -2.6, "upper_mark_eV": -0.6}, "Co 3d": {"electrons_per_atom": 7.1, "centre_eV": -3.15, "lower_mark_eV": -6.2, "upper_mark_eV": -0.4}, "O 2p": {"electrons_per_atom": 5.2, "centre_eV": -3.25, "lower_mark_eV": -5.5, "upper_mark_eV": -0.9}}, "shares_within_0.3_eV_of_the_valence_band_top_percent": {"Co 3d": 54, "O 2p": 35, "Yb 4f": 8, "Yb 5d": 1, "Ba 5d": 1, "the rest": 2}, "shares_within_0.3_eV_of_the_conduction_band_bottom_percent": {"Yb 4f": 85, "O 2p": 8, "Co 3d": 5, "the rest": 1}, "shares_of_the_highest_filled_state_percent": {"Co 3d": 62, "O 2p": 34, "Yb 4f": 1, "Yb 5d": 1, "Ba 5d": 1, "the rest": 2}, "shares_of_the_lowest_empty_state_percent": {"Yb 4f": 87, "O 2p": 7, "Co 3d": 5, "the rest": 1}}, "ground_state": {"method": "r²SCAN+U", "program": "our DFT code", "energy_above_hull_meV_per_atom": 1, "magnetic_order": "antiferromagnetic"}, "notes_on_the_results": {"notes": ["The highest energy at which Ba 5p holds most of the states is −11.81 eV, and the next band begins 4.70 eV above that.", "The remaining notes are on the crystal's structure and ground state.", "The electrons with a U may settle in several states, and the search for others didn't end, so a lower one may have been missed.", "A further run with spin–orbit coupling ended with markedly other moments than the ground state's, which may or may not be the coupling's doing."]}, "run_times": {"this_property": ["Our DFT code, r²SCAN+U single point with density of states (52 atoms, 45 k-points, 270-point k-mesh for the density of states, spin-polarised): 26 min on 16 vCPUs (AMD EPYC).", "Our DFT code, r²SCAN+U single point with density of states (52 atoms, 45 k-points, 270-point k-mesh for the density of states, spin-polarised): 46 min on 32 vCPUs (Intel Xeon).", "Together these used 31 vCPU-hours.", "Of these, the runs added for the analysis of the shells (methods run: r²SCAN+U) used 6.8 vCPU-hours.", "Of these, the runs added for the analysis of the band edges (methods run: r²SCAN+U) used 25 vCPU-hours.", "A calculation may also rest on runs that weren't added for it."]}}